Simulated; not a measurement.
{"formula": "AuScTe2", "space_group": "P-42_1m", "property": "phonon spectrum", "method": {"name": "harmonic phonons by finite displacements in r²SCAN+rVV10", "program": "Our DFT code for the forces and phonopy 4.13 for the interpolation, with our own scripts for the force constants and sums", "known_error": "In our tests of r²SCAN, 11 of 136 crystals with a measured structure had an imaginary mode, and in 7 crystals whose lowest mode was at 20i to 73i cm⁻¹, VASP's lay within 9 cm⁻¹ of it."}, "notes": ["The force constants are from frozen waves at 6 distinct wavevectors, on a superlattice that is at least 9 Å across.", "The LO–TO splitting is from Born charges and ε∞ found by perturbation theory in our DFT code with r²SCAN.", "The optical frequencies at Γ are without the shift of the longitudinal modes.", "The zone's boundary is listed only where a wave doubles the cell.", "The dispersion's lines are in the reciprocal axes of the conventional cell, and run from Γ up to the wave that doubles the primitive cell. A point with * is interpolated, which is least sure for the lowest branches, and can make a real mode imaginary. At ζ = 0 the longitudinal modes have their shift for that direction. On a superlattice under 10 Å across, a low mode with * can be off by half or more, as one was in our test of HfVGe.", "A negative frequency is an imaginary one.", "The values leave out spin–orbit coupling.", "The remaining notes are on the crystal's structure and ground state.", "The ground state's two gaps alone don't show whether spin–orbit coupling has inverted the bands.", "Without spin–orbit coupling, a narrow gap in r²SCAN+rVV10 of a compound of Sb, Te, Hg or Tl can be too wide as well as too narrow.", "With spin–orbit coupling a gap in r²SCAN+rVV10 is usually too narrow, unless the bands are inverted, so it needn't be nearer the real one than the gap without."], "caution": "Some of these results are doubtful; see the notes after them.", "values": {"has_imaginary_modes": null, "highest_frequency_cm-1": 234, "optical_frequencies_at_gamma_cm-1": [31, 31, 43, 49, 49, 90, 90, 108, 118, 118, 132, 132, 138, 140, 148, 162, 162, 181, 198, 217, 217], "highest_longitudinal_frequency_at_gamma_cm-1": 233, "frequencies_at_zone_boundary_cm-1": {"Z": [-3, -3, 30, 30, 44, 63, 74, 74, 99, 100, 100, 108, 119, 127, 127, 134, 134, 141, 157, 157, 207, 209, 219, 219], "R": [22, 22, 36, 36, 50, 50, 79, 79, 80, 80, 108, 108, 124, 124, 128, 128, 140, 140, 159, 159, 197, 197, 232, 232], "M": [23, 23, 41, 41, 41, 41, 60, 60, 96, 96, 115, 115, 128, 128, 128, 128, 144, 144, 169, 169, 194, 194, 222, 222], "A": [25, 25, 40, 40, 48, 48, 65, 65, 91, 91, 93, 93, 124, 124, 125, 125, 150, 150, 160, 160, 209, 209, 232, 232], "X": [30, 30, 40, 40, 46, 46, 72, 72, 93, 93, 99, 99, 125, 125, 131, 131, 141, 141, 170, 170, 189, 189, 231, 231]}, "dispersion_cm-1": {"(ζ, 0, 0)": {"ζ = 0": [0, 0, 0, 31, 31, 43, 49, 49, 90, 90, 108, 118, 120, 132, 133, 138, 140, 148, 162, 178, 181, 198, 217, 231], "ζ = 1/8*": [11, 15, 18, 34, 37, 42, 49, 50, 90, 90, 108, 117, 119, 132, 134, 138, 140, 147, 163, 177, 182, 197, 219, 231], "ζ = 1/4*": [19, 27, 28, 39, 43, 48, 50, 58, 88, 91, 106, 115, 118, 131, 134, 135, 140, 143, 164, 175, 184, 195, 223, 232], "ζ = 3/8*": [25, 33, 36, 38, 47, 48, 60, 74, 86, 92, 100, 109, 121, 129, 132, 132, 140, 141, 167, 173, 187, 192, 228, 232], "ζ = 1/2": [30, 30, 40, 40, 46, 46, 72, 72, 93, 93, 99, 99, 125, 125, 131, 131, 141, 141, 170, 170, 189, 189, 231, 231]}, "(ζ, ζ, 0)": {"ζ = 0": [0, 0, 0, 31, 31, 43, 49, 49, 90, 90, 108, 118, 120, 132, 133, 138, 140, 148, 162, 178, 181, 198, 217, 231], "ζ = 1/8*": [13, 17, 26, 33, 41, 45, 51, 51, 89, 91, 109, 115, 119, 132, 133, 137, 139, 146, 163, 177, 183, 197, 218, 232], "ζ = 1/4*": [20, 30, 35, 38, 39, 47, 54, 76, 84, 93, 105, 110, 121, 130, 131, 135, 139, 145, 165, 174, 186, 195, 220, 232], "ζ = 3/8*": [22, 27, 38, 41, 41, 48, 58, 65, 95, 96, 108, 113, 124, 128, 129, 132, 142, 144, 168, 171, 191, 194, 222, 227], "ζ = 1/2": [23, 23, 41, 41, 41, 41, 60, 60, 96, 96, 115, 115, 128, 128, 128, 128, 144, 144, 169, 169, 194, 194, 222, 222]}, "(0, 0, ζ)": {"ζ = 0": [0, 0, 0, 31, 31, 43, 49, 49, 90, 90, 108, 118, 118, 132, 132, 138, 140, 150, 162, 162, 181, 217, 217, 233], "ζ = 1/8*": [15, 15, 27, 33, 33, 43, 50, 50, 87, 96, 110, 115, 115, 132, 132, 138, 140, 149, 161, 161, 183, 217, 217, 231], "ζ = 1/4*": [22, 22, 32, 32, 44, 48, 57, 57, 90, 100, 109, 109, 113, 131, 131, 137, 138, 146, 159, 159, 188, 218, 218, 226], "ζ = 3/8*": [16, 16, 30, 30, 44, 60, 68, 68, 96, 103, 103, 104, 117, 128, 128, 135, 136, 143, 158, 158, 197, 218, 219, 219], "ζ = 1/2": [-3, -3, 30, 30, 44, 63, 74, 74, 99, 100, 100, 108, 119, 127, 127, 134, 134, 141, 157, 157, 207, 209, 219, 219]}}, "density_of_states": {"bin_width_cm-1": 20, "percent_of_modes": [1, 14, 11, 7, 9, 9, 19, 7, 6, 6, 3, 8], "percent_imaginary": "<0.1"}, "mean_frequency_cm-1": null, "zero_point_energy_meV_per_atom": null, "vibrational_entropy_J_per_K_mol_atoms": null, "isochoric_heat_capacity_J_per_K_mol_atoms": null}, "structure": {"cell": {"a": 6.575, "c": 4.742}, "sites": [["Au", "2a", 0, 0, 0], ["Sc", "2c", 0, 0.5, 0.1677], ["Te", "4e", 0.1998, 0.6998, 0.6944]], "relaxed_in": "r²SCAN+rVV10", "starting_structure": "a calculated one from the Alexandria database"}, "ground_state": {"method": "r²SCAN+rVV10", "program": "our DFT code", "energy_above_hull_meV_per_atom": 61, "magnetic_order": "none"}, "notes_on_the_results": {"notes": ["It isn't settled whether any mode is imaginary. The lowest calculated mode is 3i cm⁻¹ at Z. That mode's stiffness is within the calculation's noise of zero. It has 56% of its kinetic energy on Au, 33% on Te and 10% on Sc. Au moves furthest.", "The sums over the modes don't count as values, since they need every mode to be real, which is in doubt. With every imaginary mode taken as a real one of the same size, the sums over the zone give a mean frequency of 113 cm⁻¹, a zero-point energy of 21.0 meV per atom, and at 298 K an entropy of 45.3 and a heat capacity of 24.2 J/(K·mol of atoms). The lowest gap in the spectrum runs from 150 to 157 cm⁻¹."]}, "run_times": {"this_property": ["Our DFT code, r²SCAN+rVV10 single point (8 atoms, 384 k-points): 27 s on 4 vCPUs (AMD EPYC).", "Our DFT code, r²SCAN+rVV10 single point, 33 runs: from 21 s (8 atoms, 384 k-points) to 52 s (16 atoms, 192 k-points) on 16 vCPUs (AMD EPYC), summing to 22 min.", "Our DFT code, r²SCAN DFPT permittivity and Born charges with their ground state (8 atoms, 180 k-points, further k-points of its own for the field's response): 48 s on 16 vCPUs (AMD EPYC).", "phonopy, phonon spectrum and thermal properties from given force constants (8 atoms): 2 s on 4 vCPUs (AMD EPYC).", "phonopy, phonon density of states from given force constants (8 atoms): 2 s on 4 vCPUs (AMD EPYC).", "phonopy, phonon dispersion from given force constants (8 atoms): 1 s on 4 vCPUs (AMD EPYC).", "Together these used 6.1 vCPU-hours."]}}